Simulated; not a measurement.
{"formula": "Zr4IrCu", "space_group": "I422", "property": "Bader charges", "method": {"name": "r²SCAN, with Bader's analysis of the density", "program": "our DFT code", "known_error": "In our tests on over 100 crystals, our DFT code's and VASP's mean charges of an element differed by 0.01 e in the median, and by about 0.3 e at most, in perchlorates, where our DFT code's match a calculation with all the electrons."}, "notes": ["A Bader charge is not an oxidation state: in a salt it's usually smaller, and in an alloy it also counts how the atoms share the space.", "Our own script averages the atoms' charges, and gives any maximum of the density on a bond between two like atoms of a non-metal or metalloid to those atoms.", "Electrons between the atoms, as in an electride, count as an atom's unless the density has a maximum there.", "The values leave out spin–orbit coupling."], "values": {"mean_charges_e": {"Zr": 0.85, "Ir": -2.26, "Cu": -1.15}, "mean_basin_volumes_Å3": {"Zr": 18.4, "Ir": 25.5, "Cu": 17.5}}, "structure": {"cell": {"a": 6.612, "c": 5.344}, "sites": [["Zr", "8j", 0.1629, 0.6629, 0.25], ["Ir", "2a", 0, 0, 0], ["Cu", "2b", 0, 0, 0.5]], "relaxed_in": "r²SCAN", "starting_structure": "a calculated one, made by putting other elements into a structure from the Materials Project or the Crystallography Open Database and relaxing it with the learned potential PET-OMat"}, "ground_state": {"method": "r²SCAN", "program": "our DFT code", "energy_above_hull_meV_per_atom": 20, "magnetic_order": "none"}, "run_times": {"this_property": ["Our DFT code, r²SCAN single point with Bader charges (6 atoms, 9×9×9 k-mesh): 26 s on 4 vCPUs (AMD EPYC)."]}}